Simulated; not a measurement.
{"formula": "ZnF2", "space_group": "P4_2/mnm", "property": "the optical frequencies, with the atoms that move in each", "method": {"name": "lattice dynamics at Γ, starting from the crystal as relaxed in rVV10", "program": "VASP 6.6.1", "run_in": "rVV10", "as_run": ["VASP calculated the vibrations at Γ from displacements in rVV10, for the relaxed crystal."], "in_general": "The harmonic frequencies at the zone centre of the primitive cell are calculated in the ground state's own method and magnetic order, for a metal or an insulator. They leave out the longitudinal shift, anharmonicity and the rest of the zone, so they can't show that a crystal is stable. Against 15 or more crystals' measurements, r²SCAN's and HSE06's highest frequency was typically 2 or 3% off, more if soft. Our DFT code gives the force constants, or VASP the forces on displaced atoms, from which our own scripts take them. The scripts impose the crystal's symmetry and the acoustic sum rule, and find the modes."}, "notes": ["VASP calculated the vibrations at Γ from displacements in rVV10, for the relaxed crystal."], "values": {"lowest_optical_vibration_at_Γ_in_cm⁻¹": 46, "highest_vibration_at_Γ_without_the_longitudinal_shift_in_cm⁻¹": 498}, "structure": {"cell": {"a": 4.766, "c": 3.189}, "sites": [["Zn", "2a", 0, 0, 0], ["F", "4f", 0.3032, 0.3032, 0]], "relaxed_in": "rVV10", "starting_structure": "a measured one from the Crystallography Open Database"}, "notes_on_the_results": {"notes": ["Optical vibrations at Γ in cm⁻¹, each with the element that has the largest share of its kinetic energy: 46 (100% F), 112 (84% Zn), 154 (×2, 73% F), 234 (×2, 100% F), 235 (100% F), 236 (×2, 98% Zn), 282 (63% F), 326 (100% F), 345 (84% F), 373 (×2, 88% F), 498 (100% F). In a polar crystal these are the transverse frequencies.", "Each element's frequency in cm⁻¹, if one of its atoms moved in every primitive cell, all in step, with the other atoms held, as a root mean square over sites and directions: Zn 189 and F 282. That leaves out the forces between an atom and its own copies, the nearest 3.2 Å away, so an atom that moved alone could be far faster. The root mean square of all the frequencies at Γ, with the three acoustic ones as zero, is 255 cm⁻¹."]}, "run_times": {"this_calculation": ["VASP, rVV10 forces in one displaced cell for Γ phonons, 5 runs (6 atoms, 175 k-points): 37 to 65 s each on 16 vCPUs (AMD EPYC), summing to 3.9 min."]}}